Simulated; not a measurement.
{"formula": "ErMoB4", "space_group": "Pbam", "property": "quasiparticle band gap", "method": {"name": "G₀W₀ from r²SCAN, without phonons or spin–orbit coupling", "program": "our DFT code", "known_error": "In our tests on six semiconductors with 4f electrons in the core, G₀W₀ from r²SCAN missed the measured optical gap by up to 0.5 eV, either way."}, "notes": ["The 4f electrons of Er are held in the core, so this is the gap between the other bands, and any 4f level inside it is missed. There is no harder PAW file with that core, so every run has the usual one for Er.", "Our DFT code gives the quasiparticle levels, and our own scripts extrapolate them in plane waves and k-points and interpolate them onto a denser mesh of k-points.", "Coordinates of k are in the reciprocal axes of the conventional cell.", "The remaining notes are on the crystal's structure and ground state.", "Er is calculated as trivalent, with its 4f electrons held in the core, so their moment and levels are left out. Its PAW file is pslibrary's, regenerated with an added f projector that was set by agreement with VASP."], "caution": "Some of these results are doubtful; see the notes after them.", "values": {"band_gap_eV": 0.42, "gap_type": "indirect", "valence_top_at": "zone-boundary point k = (0.5, 0.5, 0)", "conduction_bottom_at": "near k = (0.38, 0, 0.1)", "least_direct_gap_eV": 0.54, "least_direct_gap_at": "near k = (0.3, 0, 0)", "numerical_error_eV": 0.06, "quasiparticle_weight_at_valence_top": 0.75, "quasiparticle_weight_at_conduction_bottom": 0.77, "gap_between_the_same_states_in_r²SCAN_eV": 0.35, "gap_between_the_same_states_with_bare_exchange_eV": 3.7}, "structure": {"cell": {"a": 5.993, "b": 11.574, "c": 3.6}, "sites": [["Er", "4g", 0.1277, 0.1494, 0], ["Mo", "4g", 0.1293, 0.4167, 0], ["B", "4h", 0.0235, 0.694, 0.5], ["B", "4h", 0.1144, 0.5478, 0.5], ["B", "4h", 0.1329, 0.9682, 0.5], ["B", "4h", 0.2127, 0.8137, 0.5]], "relaxed_in": "r²SCAN", "starting_structure": "a calculated one from the Materials Project"}, "ground_state": {"method": "r²SCAN", "program": "our DFT code", "energy_above_hull_meV_per_atom": 0, "band_gap_eV": 0.33, "magnetic_order_without_4f_moments": "none"}, "notes_on_the_results": {"notes": ["In r²SCAN the valence-band top is at a point near k = (0.27, 0, 0), where G₀W₀'s band is too near its own top to tell which is higher.", "On 64 k-points, with the screening and the empty bands cut off at 100 eV, G₀W₀'s gap is an unconverged 0.34 eV. Extrapolating the mesh, from 32 and 64 points, changes that by +0.01 eV. Extrapolating the basis, by runs with harder PAW files and cutoffs of up to 260 eV on a coarser mesh, and by a remainder that is fitted to higher cutoffs in small cells, changes it by +0.08 eV. An edge lies between the mesh's points, where the correction is interpolated. The numerical error is about ±0.06 eV, mostly from the basis."]}, "run_times": {"this_property": ["Our DFT code, G₀W₀@r²SCAN quasiparticle energies with their ground state, 3 runs (24 atoms): from 51 s (64 k-points, 641 bands, 100 eV screening cutoff) to 68 s (6 k-points, 2,451 bands, 260 eV screening cutoff) on 16 vCPUs, summing to 3.1 min.", "Our DFT code, G₀W₀@r²SCAN quasiparticle energies with their ground state, 3 runs (24 atoms, 6 k-points): from 37 s (641 bands, 100 eV screening cutoff) to 1.8 min (1,276 bands, 165 eV screening cutoff) on 4 vCPUs (Intel Xeon), summing to 3.2 min.", "Our DFT code, r²SCAN single point with band energies (24 atoms, 96 k-points, bands at 18 k-points): 7 s on 16 vCPUs (AMD EPYC).", "Together these used 64 vCPU-minutes."]}}